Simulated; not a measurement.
{"formula": "C9H9Cl2N3O3S", "space_group": "P-1", "property": "band gap", "method": {"name": "HSE06, without phonons or spin–orbit coupling, but for the values that name the coupling", "program": "dft", "known_error": "In our tests on crystals of molecules or rare-gas atoms, HSE06's gap was 2 to 4.6 eV narrower than our G₀W₀'s and 3.8 narrower than one measured band gap, though 0.3 above one edge of absorption."}, "notes": ["Coordinates of k are in the reciprocal axes of the conventional cell."], "values": {"band_gap_eV": 5.0, "gap_type": "indirect", "valence_top_at": "zone-boundary point k = (−0.5, 0.5, 0.5)", "conduction_bottom_at": "zone-boundary point k = (0, 0, 0.5)", "least_direct_gap_eV": 5.03, "least_direct_gap_at": "zone-boundary point k = (−0.5, 0.5, 0.5)", "band_gap_with_spin_orbit_eV": 5.0}, "structure": {"cell": {"a": 5.26, "b": 8.195, "c": 13.822, "alpha": 93.25, "beta": 97.06, "gamma": 91.88}, "sites": [["C", "2i", -0.0013, 0.122, 0.1355], ["C", "2i", 0.0807, 0.7925, 0.154], ["C", "2i", 0.1013, 0.1263, 0.6056], ["C", "2i", 0.1139, 0.6548, 0.4155], ["C", "2i", 0.1394, 0.1595, 0.9024], ["C", "2i", 0.1794, 0.9939, 0.9107], ["C", "2i", 0.2223, 0.0752, 0.1902], ["C", "2i", 0.2618, 0.9091, 0.1991], ["C", "2i", 0.4078, 0.2021, 0.2423], ["H", "2i", 0.036, 0.7493, 0.872], ["H", "2i", 0.1414, -0.0017, 0.6097], ["H", "2i", 0.2268, 0.4958, 0.6135], ["H", "2i", 0.2666, 0.5705, 0.4285], ["H", "2i", 0.3016, 0.8903, 0.432], ["H", "2i", 0.349, 0.9553, 0.9544], ["H", "2i", 0.3913, 0.319, 0.2086], ["H", "2i", 0.4311, 0.8683, 0.2425], ["H", "2i", 0.393, 0.8334, 0.753], ["O", "2i", 0.0759, 0.2625, 0.3675], ["O", "2i", 0.4407, 0.0941, 0.4163], ["O", "2i", 0.4939, 0.6134, 0.5967], ["N", "2i", 0.1323, 0.3827, 0.6081], ["N", "2i", 0.1373, 0.8174, 0.4173], ["N", "2i", 0.2721, 0.2476, 0.6214], ["S", "2i", 0.3496, 0.2389, 0.3674], ["Cl", "2i", 0.1305, 0.588, 0.1699], ["Cl", "2i", 0.3588, 0.3024, 0.9638]], "relaxed_in": "r²SCAN+rVV10", "starting_structure": "a measured one from the Crystallography Open Database"}, "ground_state": {"method": "r²SCAN+rVV10", "program": "dft", "energy_above_hull_meV_per_atom": 284, "band_gap_eV": 4.22, "magnetic_order": "none"}, "notes_on_the_results": {"notes": ["Spin–orbit coupling doesn't change the gap in r²SCAN on this structure, and so is taken not to change HSE06's.", "The remaining notes are on the crystal's structure and ground state.", "Its volume ends 6% smaller than in the measured structure from which it began. The calculation leaves out thermal and zero-point expansion."]}, "run_times": {"this_property": ["HSE06 single point with band energies (54 atoms, 12 k-points, bands at 8 k-points): 28 s on 16 vCPUs (AMD EPYC).", "r²SCAN single point, 2 runs (54 atoms): 7 s (20 k-points) and 22 s (72 k-points) on 16 vCPUs.", "r²SCAN single point with band energies, 2 runs (54 atoms, 20 k-points): 20 s (bands at 82 k-points) and 41 s (bands at 31 k-points) on 16 vCPUs.", "r²SCAN+SOC single point with band energies (54 atoms, 20 k-points, with a search for the band edges over many further k-points): 22 s on 16 vCPUs (AMD EPYC).", "Together these used 37 vCPU-minutes.", "Of these, the runs added for a study of the band edges with spin–orbit coupling (methods run: r²SCAN, r²SCAN+SOC) used 30 vCPU-minutes.", "A calculation may also rest on runs that weren't added for it."]}}